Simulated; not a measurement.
{"formula": "YCuAl", "space_group": "P-62m", "property": "dilute substitutional solute", "of": {"solute": "S"}, "method": {"name": "r²SCAN supercell, relaxed in a fixed cell and corrected for its strain", "program": "dft", "known_error": "In pure non-magnetic metals, plain r²SCAN missed 22 measured heats of solution by 0.13 eV on average and up to 0.5, 32 changes of volume by 0.6 Å³ and up to 3.8, with transition metals' the worst, and 18 bindings with a vacancy by 0.07 eV and up to 0.2, and all three heats at saturation were 0.3 to 0.7 eV too high; no compound was checked."}, "notes": ["One atom of S took the place of one of Cu or Al or Y in a supercell of 54 atoms that repeats every 10.6 Å, and the atoms were relaxed in the fixed cell. Each of four unlike sites was calculated.", "An element's sites are numbered in the order in which the structure lists them."], "caution": "The crystal's structure or ground state is in some doubt; see the notes after the results.", "structure": {"cell": {"a": 7.034, "c": 3.995}, "sites": [["Y", "3f", 0.4147, 0, 0], ["Cu", "1a", 0, 0, 0], ["Cu", "2d", "1/3", "2/3", 0.5], ["Al", "3g", 0.7668, 0, 0.5]], "relaxed_in": "r²SCAN", "starting_structure": "a calculated one from the Materials Project"}, "values": {"replaces": "Cu", "site": ["Cu", "2d", "1/3", "2/3", 0.5], "heat_of_solution_from_its_element_eV": -3.01, "chemical_potential_of_the_replaced_atom_for_that_heat_from_its_element_eV": -0.52, "heat_of_solution_at_saturation_eV": 1.2, "change_of_volume_Å3_per_solute_atom": 0.4}, "ground_state": {"method": "r²SCAN", "program": "dft", "energy_above_hull_meV_per_atom": 0, "magnetic_order": "none"}, "notes_on_the_results": {"notes": ["Its heat of solution on Cu2 is −3.01 eV, counted from orthorhombic S₈ (space group Fddd), so dissolving it gives off heat. That is for the growth of the host that favours the solute most, with a chemical potential, counted from the element at 0 K, of −0.52 eV for Cu, in equilibrium with solid YAl from the Materials Project. The heat would be −1.69 eV on Al, −0.84 eV on Cu1 and 1.12 eV on Y, in the growth that favours each. So those differences needn't be site preferences. The S prefers the site of Cu2 to that of Al by 1.48 eV where the host is grown poorest in Cu, the site of Cu2 to that of Al by 1.27 eV where it is poorest in Al, and the site of Cu2 to that of Al by 1.35 eV where it is poorest in Y. At saturation the heat on Cu2 is 1.20 eV, with chemical potentials, counted from the elements at 0 K, of −4.02 eV for S and −0.33 eV for Cu, in equilibrium with solid YAl₂ from the Materials Project, solid YS from the Materials Project and solid Y₂Cu₅Al₅ from Alexandria. That heat depends on how stable solid Y₂Cu₅Al₅ really is, for which only a predicted structure was used. The higher the heat at saturation, the less dissolves.", "With the S on Cu2, relaxing moves the nearest atoms: 3 Al by 0.23 Å outwards; 6 Y by 0.02 Å inwards. The S stays on the site, and as nearest neighbours has 6 Y at 2.89 Å and 3 Al at 2.99 Å. By the cell's stress and the host's bulk modulus, each atom of S would swell the crystal by 0.4 Å³, or 2% of a mean atom's volume. This state has no moments, and no run started with one on the solute.", "On Al the S would change the volume by +1.9 Å³, ends 0.65 Å off the site, and has 2 Cu at 2.46 Å and 2 Y at 2.79 Å. On Cu1 it would change the volume by +4.6 Å³, and has 6 Al at 2.73 to 2.78 Å and 3 Y at 2.86 Å. On Y it would change the volume by −2.5 Å³, ends 1.33 Å off the site, and has 2 Al at 2.44 Å, 2 Y at 2.80 Å and 1 Cu at 2.90 Å.", "No site between the atoms was calculated. Each cell was relaxed again after the S had been pushed 0.3 Å off its place, so that no symmetry could hold it. That gained no more than 0.02 eV. A lower form may still have been missed. Zero-point motion and the entropy of vibrations are left out.", "The remaining notes are on the crystal's structure and ground state.", "Learned potentials relaxed some other structures of this formula and put them higher, and DFT didn't calculate them, so one may still be lower."]}, "run_times": {"this_property": ["Choice of a supercell: 2 s on 16 vCPUs (AMD EPYC).", "r²SCAN single point, 11 runs: from 36 s (9 atoms, 1,050 k-points) to 2.9 min (54 atoms, 3×3×3 k-mesh, spin-polarised) on 16 vCPUs, summing to 20 min.", "r²SCAN relaxation in a fixed cell, 12 runs (54 atoms, 3×3×3 k-mesh): from 30 s (4 steps) to 1.9 min (11 steps) on 16 vCPUs, summing to 13 min.", "Together these used 8.8 vCPU-hours.", "Its runs, timed or not, include those on the perfect crystal, but not any shared ones behind its elements' energies and its competing phases."]}}